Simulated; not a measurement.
{"formula": "KTlHgF6", "space_group": "P312", "property": "electric field gradients and quadrupole couplings", "method": {"name": "r²SCAN", "program": "dft", "known_error": "These runs use's own PAW data, which differ from the ground state's."}, "notes": ["The gradients are for atoms at rest. Vzz is the tensor's principal value of largest size. A coupling is the size of eQVzz/h, for the isotope's tabulated quadrupole moment Q (Stone, IAEA, INDC(NDS)-0833, 2021).", "Spin–orbit coupling is left out, which can move the gradients at and beside Tl and Hg. In our tests it moved some heavy elements' by next to nothing, and Bi's in Bi₂Se₃ by over half.", "We haven't compared a gradient at Tl and Hg with measurement, so the known error doesn't cover it.", "The remaining notes are on the crystal's structure and ground state.", "The gap of a halide in r²SCAN is typically 25 to 35% too narrow, by our tests.", "With spin–orbit coupling a gap in r²SCAN is usually too narrow, so it needn't be nearer the real one than the gap without."], "caution": "Some of these results are doubtful; see the notes after them.", "values": {"sites": {"K": {"Vzz_1e21_V_per_m2": 0.27, "asymmetry": 0.0, "isotope": "39K", "quadrupole_coupling_size_MHz": 0.399, "highest_NQR_line_MHz": 0.199}, "Tl": {"Vzz_1e21_V_per_m2": 10.7, "asymmetry": 0.0}, "Hg": {"Vzz_1e21_V_per_m2": 11.4, "asymmetry": 0.0, "Vzz_axis": "along c", "isotope": "201Hg", "quadrupole_coupling_size_MHz": 107, "highest_NQR_line_MHz": 53.4}, "F": {"Vzz_1e21_V_per_m2": -8.32, "asymmetry": 0.88}}}, "structure": {"cell": {"a": 6.047, "c": 5.299}, "sites": [["K", "1a", 0, 0, 0], ["Tl", "1d", "1/3", "2/3", 0.5], ["Hg", "1f", "2/3", "1/3", 0.5], ["F", "6l", 0.0167, 0.3723, 0.7168]], "relaxed_in": "r²SCAN", "starting_structure": "a calculated one from the Alexandria database"}, "ground_state": {"method": "r²SCAN", "program": "dft", "energy_above_hull_meV_per_atom": 54, "magnetic_order": "none"}, "notes_on_the_results": {"notes": ["Where the asymmetry is near 1, Vzz's sign and axis say little."]}, "run_times": {"this_property": ["r²SCAN single point with electric field gradients (9 atoms, 252 k-points): 39 s on 4 vCPUs (Intel Xeon)."]}}